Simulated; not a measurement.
{"formula": "La2CuAg", "space_group": "Pmn2_1", "property": "Bader charges", "method": {"name": "r²SCAN, with Bader's analysis of the density", "program": "our DFT code", "known_error": "In our tests on over 100 crystals, our DFT code's and VASP's mean charges of an element differed by 0.01 e in the median, and by about 0.3 e at most, in perchlorates, where our DFT code's match a calculation with all the electrons."}, "notes": ["A Bader charge is not an oxidation state: in a salt it's usually smaller, and in an alloy it also counts how the atoms share the space.", "Our own script averages the atoms' charges, and gives any maximum of the density on a bond between two like atoms of a non-metal or metalloid to those atoms.", "Electrons between the atoms, as in an electride, count as an atom's unless the density has a maximum there."], "values": {"mean_charges_e": {"La": 1.19, "Cu": -1.1, "Ag": -1.27}, "mean_basin_volumes_Å3": {"La": 26.7, "Cu": 25.1, "Ag": 28.8}}, "structure": {"cell": {"a": 4.804, "b": 7.702, "c": 5.799}, "sites": [["La", "2a", 0, 0.072, 0], ["La", "2a", 0, 0.5699, 0.2668], ["Cu", "2a", 0, 0.2142, 0.5034], ["Ag", "2a", 0, 0.7148, 0.768]], "relaxed_in": "r²SCAN", "starting_structure": "a calculated one from the Open Quantum Materials Database"}, "ground_state": {"method": "r²SCAN", "program": "our DFT code", "energy_above_hull_meV_per_atom": 20, "magnetic_order": "none"}, "run_times": {"this_property": ["Our DFT code, r²SCAN single point with Bader charges (8 atoms, 400 k-points): 51 s on 4 vCPUs (AMD EPYC)."]}}